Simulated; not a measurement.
{"formula": "Li2NH", "space_group": "Pnma", "property": "Bader charges", "method": {"name": "r²SCAN, with Bader's analysis of the density", "program": "our DFT code", "known_error": "In our tests on over 100 crystals, our DFT code's and VASP's mean charges of an element differed by 0.01 e in the median, and by about 0.3 e at most, in perchlorates, where our DFT code's match a calculation with all the electrons."}, "notes": ["A Bader charge is not an oxidation state: in a salt it's usually smaller, and in an alloy it also counts how the atoms share the space.", "Our own script averages the atoms' charges, and gives any maximum of the density on a bond between two like atoms of a non-metal or metalloid to those atoms.", "The remaining notes are on the crystal's structure and ground state.", "The gap in r²SCAN is typically 20 to 30% too narrow, by our tests."], "caution": "The crystal's structure or ground state is in some doubt; see the notes after the results.", "values": {"mean_charges_e": {"Li": 0.86, "N": -1.94, "H": 0.21}, "mean_basin_volumes_Å3": {"Li": 3.2, "N": 21.0, "H": 4.5}}, "structure": {"cell": {"a": 5.914, "b": 3.477, "c": 6.209}, "sites": [["Li", "4c", 0.12, 0.25, 0.0752], ["Li", "4c", 0.1599, 0.25, 0.7134], ["N", "4c", 0.2899, 0.25, 0.3967], ["H", "4c", 0.1158, 0.25, 0.396]], "relaxed_in": "r²SCAN", "starting_structure": "a calculated one from the Alexandria database"}, "ground_state": {"method": "r²SCAN", "program": "our DFT code", "energy_above_hull_meV_per_atom": 26, "magnetic_order": "none"}, "notes_on_the_results": {"notes": ["The remaining notes are on the crystal's structure and ground state.", "The crystal lies 26 meV per atom above another structure of this formula, one from the Materials Project in space group Pnma too but with its atoms arranged differently."]}, "run_times": {"this_property": ["Our DFT code, r²SCAN single point with Bader charges (16 atoms, 300 k-points): 16 s on 4 vCPUs (Intel Xeon)."]}}